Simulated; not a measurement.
{"formula": "La5Y2In4", "space_group": "P2/m", "property": "orbital make-up of the electronic states", "method": {"name": "r²SCAN, with Löwdin's projections of the states", "program": "our DFT code", "known_error": "In our tests on 61 crystals, our DFT code and VASP agreed within 0.05 eV on a centre and 1 point on a share nine times in ten, but another choice of orbitals often changes a share by 10 to 60% of itself, and typically moves a centre by 0.1 eV, or by 0.3 for an early metal's d and 0.7 for a metal's p."}, "notes": ["Our DFT code projects the states on free atoms' orbitals, made orthogonal by Löwdin's method, and our own script averages over energy, so counts and shares are approximate.", "A shell's centre is the mean energy of the middle 80% of its filled states, over all its element's atoms, and its marks are the means around their 10% and 90% points. Its count includes its share of the bonds, so a formally empty shell has one too.", "Energies are from the Fermi level, and states are counted down to −12 eV, or −17 for La 5d, Y 4d, In 5s and In 5p. A shell may have gaps between its marks, so its centre is a mean and needn't be a level. Weight in a distant band can pull a mark far out, and the centre too.", "Densities of states are of both spins, and are converged to about 5%, except beside narrow peaks and in dips. Those at the Fermi level are averaged over about 0.1 eV, so beside a steep edge they take in its tail.", "The rest of the states lies in shells that aren't named, such as most elements' outer s, or in no orbital, as between the atoms. Most metals' empty p shells aren't projected on, so their neighbours' counts and shares take in part of that weight.", "The d shells of La and Y are wide enough to take in part of the neighbours' states, so their weight in the filled states and at the Fermi level can be too high.", "The f shell of La is empty in the free atom, so its count is mixed in from other states, and its weight in the filled states and at the Fermi level depends much on the projection.", "These states are calculated without spin–orbit coupling, which would split In 5p."], "caution": "The crystal's structure or ground state is in some doubt; see the notes after the results.", "values": {"filled_shells": {"La 5d": {"electrons_per_atom": 2.2, "centre_eV": -1.26, "lower_mark_eV": -4.0, "upper_mark_eV": -0.2}, "La 4f": {"electrons_per_atom": 0.1, "centre_eV": -0.83, "lower_mark_eV": -2.5, "upper_mark_eV": -0.1}, "Y 4d": {"electrons_per_atom": 2.1, "centre_eV": -1.66, "lower_mark_eV": -5.0, "upper_mark_eV": -0.2}, "In 5s": {"electrons_per_atom": 1.2, "centre_eV": -5.5, "lower_mark_eV": -6.5, "upper_mark_eV": -3.4}, "In 5p": {"electrons_per_atom": 2.2, "centre_eV": -1.6, "lower_mark_eV": -3.7, "upper_mark_eV": -0.5}}, "states_at_the_fermi_level_per_eV_per_atom": 0.82, "mean_states_per_eV_per_atom_in_ranges_from_the_fermi_level": {"−1.5 to 0 eV": 0.9, "−0.3 to 0 eV": 0.88, "0 to 0.3 eV": 0.94, "0 to 1.5 eV": 1.18}, "shares_at_the_fermi_level_percent": {"La 5d": 53, "Y 4d": 20, "In 5p": 13, "La 4f": 6, "In 5s": 1, "the rest": 6}, "states_at_the_fermi_level_per_eV_per_atom_of_its_element": {"La 5d": 0.96, "La 4f": 0.11, "Y 4d": 0.93, "In 5s": 0.028, "In 5p": 0.29}}, "structure": {"cell": {"a": 9.021, "b": 3.437, "c": 10.989, "beta": 95.47}, "sites": [["La", "1a", 0, 0, 0], ["La", "2m", 0.0382, 0, 0.338], ["La", "2m", 0.3435, 0, 0.8621], ["Y", "2m", 0.4245, 0, 0.3616], ["In", "2n", 0.263, 0.5, 0.5737], ["In", "2n", 0.3005, 0.5, 0.1302]], "relaxed_in": "r²SCAN", "starting_structure": "a calculated one from the Alexandria database"}, "ground_state": {"method": "r²SCAN", "program": "our DFT code", "energy_above_hull_meV_per_atom": 94, "magnetic_order": "antiferromagnetic", "kind_of_order_is_decided_in_this_method": false}, "notes_on_the_results": {"notes": ["Within 1.5 eV of the Fermi level the density of states, per eV and atom and averaged over about 0.1 eV, is highest (2.12) at the upper end of that range. Within 1.5 eV of the Fermi level it is lowest (0.75) at −0.65 eV.", "The remaining notes are on the crystal's structure and ground state.", "The magnetic order is undecided, since the lowest states are too close to rank with confidence. DFT often gives a metal weak moments that the real one lacks, so this one's may not be real."]}, "run_times": {"this_property": ["Our DFT code, r²SCAN single point with density of states (22 atoms, 120 k-points, 456-point k-mesh for the density of states, spin-polarised): 8.7 min on 16 vCPUs (AMD EPYC)."]}}